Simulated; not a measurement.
{"series": "A molecule breaks one of its bonds on a bare surface (the etchant: XeF₂)", "what_changes": "the surface and its site", "about": "These values are gathered from the members' own records, and the series may have further members that aren't given here. A pair of members is compared in the methods that have both. The methods disagree on it if two put it in opposite orders, each by more than any stated margin, and it's otherwise too close to tell if one is within that margin. Signs are counted likewise. A percentage is null where the mean size is within the margin. Agreement between methods doesn't show that they're right.", "quantities": [{"quantity": "the barrier from the lowest earlier minimum on the surface to the saddle, in eV", "methods_and_checks": [{"for": ["bare 4H-SiC(11-20)", "bare GaP(110)", "bare InP(110)", "bare Si(111), with adatoms and rest atoms (2×2)", "bare zinc-blende ZnS(110)"], "about": "Plane-wave PAW DFT on slabs in the DFT code, with no zero-point terms. A learned potential proposed the structures, r²SCAN+rVV10 converged them, and any other method is a single point on those. This sort of step hasn't been checked against measurements. Where 17 saddles from the same search were set against experiments, mostly for small molecules on silicon and metals, r²SCAN+rVV10's energy from the gas was off by 0.38 eV on average (70% of their mean size), and too low in 16. RPBE has no dispersion term, so can put a state that dispersion binds, as it does a large adsorbed molecule, far too high. The methods' agreement is therefore also counted without it."}, {"for": ["bare Ag(111)", "bare Al(111)", "bare C54-TiSi₂(001)", "bare CoSi₂(111), ending in a Si–Co–Si trilayer", "bare Cu(100)", "bare Cu(110)", "bare Cu(111)", "bare Ir(111)", "bare IrO₂(110)", "bare Mo(110)", "bare Nb(110)", "bare NiAl(110)", "bare NiSi(010), in the setting Pnma, whose b is the shortest axis", "bare Pt(111)", "bare Re(0001)", "bare Rh(111)", "bare Ru(0001)", "bare Ru(10-10)", "bare RuAl(110)", "bare Ta(110)", "bare TaC(100)", "bare TiC(100)", "bare TiN(100)", "bare TiN(111), ending in Ti", "bare W(110)", "bare WC(0001), ending in W", "bare ZrN(100)", "bare cubic TaN(100), distorted", "bare tetragonal W₂N(001), of the β-Mo₂N type", "bare β-Mo₂N(001)", "bare θ-TaN(0001), ending in Ta"], "about": "Plane-wave PAW DFT on slabs in the DFT code, with no zero-point terms. A learned potential proposed the structures, r²SCAN+rVV10 converged them, and any other method is a single point on those. This sort of step hasn't been checked against measurements. Where 17 saddles from the same search were set against experiments, mostly for small molecules on silicon and metals, r²SCAN+rVV10's energy from the gas was off by 0.38 eV on average (70% of their mean size), and too low in 16. In a related check of 14 measured bonds of H, O, Cl and I atoms to metals, r²SCAN+rVV10 overbound by a mean 12% (28% in the four with a halogen), where RPBE erred by 5%. RPBE has no dispersion term, so can put a state that dispersion binds, as it does a large adsorbed molecule, far too high. The methods' agreement is therefore also counted without it."}, {"for": ["bare Co(0001)", "bare Ni(100)", "bare Ni(111)", "bare Pd(111)", "bare RuO₂(110)", "bare Ti(0001)"], "about": "Plane-wave PAW DFT on slabs in the DFT code, with no zero-point terms. A learned potential proposed the structures, r²SCAN+rVV10 converged them, and any other method is a single point on those. This sort of step hasn't been checked against measurements. Where 17 saddles from the same search were set against experiments, mostly for small molecules on silicon and metals, r²SCAN+rVV10's energy from the gas was off by 0.38 eV on average (70% of their mean size), and too low in 16. In a related check of 14 measured bonds of H, O, Cl and I atoms to metals, r²SCAN+rVV10 overbound by a mean 12% (28% in the four with a halogen), where RPBE erred by 5%. The methods' agreement is therefore also counted without them."}], "members": [{"member": "bare 4H-SiC(11-20)", "note": "A path with no barrier was found."}, {"member": "bare Ag(111)", "note": "A path with no barrier was found."}, {"member": "bare Al(111)", "note": "A path with no barrier was found."}, {"member": "bare C54-TiSi₂(001)", "note": "A path with no barrier was found."}, {"member": "bare Co(0001)", "note": "A path with no barrier was found."}, {"member": "bare CoSi₂(111), ending in a Si–Co–Si trilayer", "note": "A path with no barrier was found."}, {"member": "bare Cu(100)", "note": "A path with no barrier was found."}, {"member": "bare Cu(110)", "note": "A path with no barrier was found."}, {"member": "bare Cu(111)", "note": "A path with no barrier was found."}, {"member": "bare GaP(110)", "note": "A path with no barrier was found."}, {"member": "bare InP(110)", "note": "Its path leads to 2 F (each on 1 In) + Xe (near the surface, with no covalent bond to it), in a form 1.28 eV above the lowest product found in r²SCAN+rVV10. The barrier to that one wasn't calculated.", "r²SCAN+rVV10": 0.08, "HSE06-D3(BJ)": 0.31, "rev-vdW-DF2": 0.0, "RPBE": -0.02}, {"member": "bare Ir(111)", "note": "A path with no barrier was found."}, {"member": "bare IrO₂(110)", "note": "A path with no barrier was found."}, {"member": "bare Mo(110)", "note": "A path with no barrier was found."}, {"member": "bare Nb(110)", "note": "A path with no barrier was found."}, {"member": "bare Ni(100)", "note": "A path with no barrier was found."}, {"member": "bare Ni(111)", "note": "A path with no barrier was found."}, {"member": "bare NiAl(110)", "note": "A path with no barrier was found."}, {"member": "bare NiSi(010), in the setting Pnma, whose b is the shortest axis", "note": "A path with no barrier was found."}, {"member": "bare Pd(111)", "note": "A path with no barrier was found."}, {"member": "bare Pt(111)", "note": "Its own record lists a doubt.", "r²SCAN+rVV10": 0.05, "rev-vdW-DF2": 0.03, "RPBE": 0.12}, {"member": "bare Re(0001)", "note": "A path with no barrier was found."}, {"member": "bare Rh(111)", "note": "A path with no barrier was found."}, {"member": "bare Ru(0001)", "note": "A path with no barrier was found."}, {"member": "bare Ru(10-10)", "note": "A path with no barrier was found."}, {"member": "bare RuAl(110)", "note": "A path with no barrier was found."}, {"member": "bare RuO₂(110)", "note": "A path with no barrier was found."}, {"member": "bare Si(111), with adatoms and rest atoms (2×2)", "note": "A path with no barrier was found."}, {"member": "bare Ta(110)", "note": "A path with no barrier was found."}, {"member": "bare TaC(100)", "note": "A path with no barrier was found."}, {"member": "bare Ti(0001)", "note": "A path with no barrier was found."}, {"member": "bare TiC(100)", "note": "A path with no barrier was found."}, {"member": "bare TiN(100)", "note": "A path with no barrier was found."}, {"member": "bare TiN(111), ending in Ti", "note": "A path with no barrier was found."}, {"member": "bare W(110)", "note": "A path with no barrier was found."}, {"member": "bare WC(0001), ending in W", "note": "A path with no barrier was found."}, {"member": "bare ZrN(100)", "note": "A path with no barrier was found."}, {"member": "bare cubic TaN(100), distorted", "note": "A path with no barrier was found."}, {"member": "bare tetragonal W₂N(001), of the β-Mo₂N type", "note": "A path with no barrier was found."}, {"member": "bare zinc-blende ZnS(110)", "r²SCAN+rVV10": 0.47, "HSE06-D3(BJ)": 0.63, "rev-vdW-DF2": 0.36, "RPBE": 0.53}, {"member": "bare β-Mo₂N(001)", "note": "A path with no barrier was found."}, {"member": "bare θ-TaN(0001), ending in Ta", "note": "A path with no barrier was found."}], "agreement": {"margin": 0.03, "all methods but RPBE": {"on_each_member's_sign": {"agree": 1, "disagree": 0, "too_close_to_tell": 2}, "on_each_pair's_order": {"agree": 2, "disagree": 0, "too_close_to_tell": 1}}, "all methods": {"on_each_member's_sign": {"agree": 1, "disagree": 0, "too_close_to_tell": 2}, "on_each_pair's_order": {"agree": 2, "disagree": 0, "too_close_to_tell": 1}}, "rev-vdW-DF2 against r²SCAN+rVV10": {"on_each_member's_sign": {"agree": 1, "disagree": 0, "too_close_to_tell": 2}, "on_each_pair's_order": {"agree": 2, "disagree": 0, "too_close_to_tell": 1}, "mean_difference": -0.07, "mean_absolute_difference_as_percent_of_the_mean_size": 35.0, "mean_absolute_difference_in_changes_between_members_as_percent_of_their_mean_size": 21.4}, "HSE06-D3(BJ) against r²SCAN+rVV10": {"on_each_member's_sign": {"agree": 2, "disagree": 0}, "on_each_pair's_order": {"agree": 1, "disagree": 0}, "mean_difference": 0.195, "mean_absolute_difference_as_percent_of_the_mean_size": 70.9, "mean_absolute_difference_in_changes_between_members_as_percent_of_their_mean_size": 17.9}, "RPBE against r²SCAN+rVV10": {"on_each_member's_sign": {"agree": 2, "disagree": 0, "too_close_to_tell": 1}, "on_each_pair's_order": {"agree": 2, "disagree": 0, "too_close_to_tell": 1}, "mean_difference": 0.01, "mean_absolute_difference_as_percent_of_the_mean_size": 38.3, "mean_absolute_difference_in_changes_between_members_as_percent_of_their_mean_size": 40.5}}}, {"quantity": "the largest rise on the whole way from the reactants to the products, any desorption included, in eV", "methods_and_checks": [{"for": ["bare 4H-SiC(11-20)", "bare GaP(110)", "bare InP(110)", "bare Si(111), with adatoms and rest atoms (2×2)", "bare zinc-blende ZnS(110)"], "about": "Plane-wave PAW DFT on slabs in the DFT code, with no zero-point terms. A learned potential proposed the structures, r²SCAN+rVV10 converged them, and any other method is a single point on those. This sort of step hasn't been checked against measurements. Where 17 saddles from the same search were set against experiments, mostly for small molecules on silicon and metals, r²SCAN+rVV10's energy from the gas was off by 0.38 eV on average (70% of their mean size), and too low in 16. RPBE has no dispersion term, so can put a state that dispersion binds, as it does a large adsorbed molecule, far too high. The methods' agreement is therefore also counted without it."}, {"for": ["bare Ag(111)", "bare Al(111)", "bare C54-TiSi₂(001)", "bare CoSi₂(111), ending in a Si–Co–Si trilayer", "bare Cu(100)", "bare Cu(110)", "bare Cu(111)", "bare Ir(111)", "bare IrO₂(110)", "bare Mo(110)", "bare Nb(110)", "bare NiAl(110)", "bare NiSi(010), in the setting Pnma, whose b is the shortest axis", "bare Pt(111)", "bare Re(0001)", "bare Rh(111)", "bare Ru(0001)", "bare Ru(10-10)", "bare RuAl(110)", "bare Ta(110)", "bare TaC(100)", "bare TiC(100)", "bare TiN(100)", "bare TiN(111), ending in Ti", "bare W(110)", "bare WC(0001), ending in W", "bare ZrN(100)", "bare cubic TaN(100), distorted", "bare tetragonal W₂N(001), of the β-Mo₂N type", "bare β-Mo₂N(001)", "bare θ-TaN(0001), ending in Ta"], "about": "Plane-wave PAW DFT on slabs in the DFT code, with no zero-point terms. A learned potential proposed the structures, r²SCAN+rVV10 converged them, and any other method is a single point on those. This sort of step hasn't been checked against measurements. Where 17 saddles from the same search were set against experiments, mostly for small molecules on silicon and metals, r²SCAN+rVV10's energy from the gas was off by 0.38 eV on average (70% of their mean size), and too low in 16. In a related check of 14 measured bonds of H, O, Cl and I atoms to metals, r²SCAN+rVV10 overbound by a mean 12% (28% in the four with a halogen), where RPBE erred by 5%. RPBE has no dispersion term, so can put a state that dispersion binds, as it does a large adsorbed molecule, far too high. The methods' agreement is therefore also counted without it."}, {"for": ["bare Co(0001)", "bare Ni(100)", "bare Ni(111)", "bare Pd(111)", "bare RuO₂(110)", "bare Ti(0001)"], "about": "Plane-wave PAW DFT on slabs in the DFT code, with no zero-point terms. A learned potential proposed the structures, r²SCAN+rVV10 converged them, and any other method is a single point on those. This sort of step hasn't been checked against measurements. Where 17 saddles from the same search were set against experiments, mostly for small molecules on silicon and metals, r²SCAN+rVV10's energy from the gas was off by 0.38 eV on average (70% of their mean size), and too low in 16. In a related check of 14 measured bonds of H, O, Cl and I atoms to metals, r²SCAN+rVV10 overbound by a mean 12% (28% in the four with a halogen), where RPBE erred by 5%. The methods' agreement is therefore also counted without them."}], "members": [{"member": "bare 4H-SiC(11-20)", "note": "No saddle was found.", "r²SCAN+rVV10": 0.0}, {"member": "bare Ag(111)", "note": "No saddle was found.", "r²SCAN+rVV10": 0.0}, {"member": "bare Al(111)", "note": "No saddle was found.", "r²SCAN+rVV10": 0.0}, {"member": "bare C54-TiSi₂(001)", "note": "No saddle was found. Its own record lists a doubt.", "r²SCAN+rVV10": 0.0}, {"member": "bare Co(0001)", "note": "No saddle was found.", "r²SCAN+rVV10": 0.0}, {"member": "bare CoSi₂(111), ending in a Si–Co–Si trilayer", "note": "No saddle was found.", "r²SCAN+rVV10": 0.0}, {"member": "bare Cu(100)", "note": "No saddle was found.", "r²SCAN+rVV10": 0.0}, {"member": "bare Cu(110)", "note": "No saddle was found. Its path starts with one bond already parted, for which no saddle was located.", "r²SCAN+rVV10": 0.0}, {"member": "bare Cu(111)", "note": "No saddle was found.", "r²SCAN+rVV10": 0.0}, {"member": "bare GaP(110)", "note": "No saddle was found.", "r²SCAN+rVV10": 0.0}, {"member": "bare InP(110)", "note": "Its path leads to 2 F (each on 1 In) + Xe (near the surface, with no covalent bond to it), in a form 1.28 eV above the lowest product found in r²SCAN+rVV10. The barrier to that one wasn't calculated.", "r²SCAN+rVV10": 0.08, "HSE06-D3(BJ)": 0.31, "rev-vdW-DF2": 0.0, "RPBE": -0.02}, {"member": "bare Ir(111)", "note": "No saddle was found.", "r²SCAN+rVV10": 0.0}, {"member": "bare IrO₂(110)", "note": "No saddle was found. Its own record lists a doubt.", "r²SCAN+rVV10": 0.0}, {"member": "bare Mo(110)", "note": "No saddle was found.", "r²SCAN+rVV10": 0.0}, {"member": "bare Nb(110)", "note": "No saddle was found.", "r²SCAN+rVV10": 0.0}, {"member": "bare Ni(100)", "note": "No saddle was found.", "r²SCAN+rVV10": 0.0}, {"member": "bare Ni(111)", "note": "No saddle was found.", "r²SCAN+rVV10": 0.0}, {"member": "bare NiAl(110)", "note": "No saddle was found.", "r²SCAN+rVV10": 0.0}, {"member": "bare NiSi(010), in the setting Pnma, whose b is the shortest axis", "note": "No saddle was found. Its own record lists a doubt.", "r²SCAN+rVV10": 0.0}, {"member": "bare Pd(111)", "note": "No saddle was found. Its own record lists a doubt.", "r²SCAN+rVV10": 0.0}, {"member": "bare Pt(111)", "note": "Its own record lists a doubt.", "r²SCAN+rVV10": 0.05, "rev-vdW-DF2": 0.03, "RPBE": 0.36}, {"member": "bare Re(0001)", "note": "No saddle was found.", "r²SCAN+rVV10": 0.0}, {"member": "bare Rh(111)", "note": "No saddle was found. Its own record lists a doubt.", "r²SCAN+rVV10": 0.0}, {"member": "bare Ru(0001)", "note": "No saddle was found.", "r²SCAN+rVV10": 0.0}, {"member": "bare Ru(10-10)", "note": "No saddle was found. Its own record lists a doubt. Its path starts with one bond already parted, for which no saddle was located.", "r²SCAN+rVV10": 0.0}, {"member": "bare RuAl(110)", "note": "No saddle was found. Its own record lists a doubt.", "r²SCAN+rVV10": 0.0}, {"member": "bare RuO₂(110)", "note": "No saddle was found. Its own record lists a doubt.", "r²SCAN+rVV10": 0.0}, {"member": "bare Si(111), with adatoms and rest atoms (2×2)", "note": "No saddle was found. Its own record lists a doubt.", "r²SCAN+rVV10": 0.0}, {"member": "bare Ta(110)", "note": "No saddle was found.", "r²SCAN+rVV10": 0.0}, {"member": "bare TaC(100)", "note": "No saddle was found.", "r²SCAN+rVV10": 0.0}, {"member": "bare Ti(0001)", "note": "No saddle was found. Its own record lists a doubt.", "r²SCAN+rVV10": 0.0}, {"member": "bare TiC(100)", "note": "No saddle was found.", "r²SCAN+rVV10": 0.0}, {"member": "bare TiN(100)", "note": "No saddle was found. Its own record lists a doubt.", "r²SCAN+rVV10": 0.0}, {"member": "bare TiN(111), ending in Ti", "note": "No saddle was found. Its own record lists a doubt.", "r²SCAN+rVV10": 0.0}, {"member": "bare W(110)", "note": "No saddle was found.", "r²SCAN+rVV10": 0.0}, {"member": "bare WC(0001), ending in W", "note": "No saddle was found.", "r²SCAN+rVV10": 0.0}, {"member": "bare ZrN(100)", "note": "No saddle was found. Its own record lists a doubt. Its path starts with one bond already parted, for which no saddle was located.", "r²SCAN+rVV10": 0.0}, {"member": "bare cubic TaN(100), distorted", "note": "No saddle was found. Its own record lists a doubt. Its path starts with one bond already parted, for which no saddle was located.", "r²SCAN+rVV10": 0.0}, {"member": "bare tetragonal W₂N(001), of the β-Mo₂N type", "note": "No saddle was found. Its own record lists a doubt.", "r²SCAN+rVV10": 0.0}, {"member": "bare zinc-blende ZnS(110)", "r²SCAN+rVV10": 0.47, "HSE06-D3(BJ)": 0.63, "rev-vdW-DF2": 0.36, "RPBE": 0.53}, {"member": "bare β-Mo₂N(001)", "note": "No saddle was found. Its own record lists a doubt.", "r²SCAN+rVV10": 0.0}, {"member": "bare θ-TaN(0001), ending in Ta", "note": "No saddle was found. Its own record lists a doubt.", "r²SCAN+rVV10": 0.0}], "agreement": {"margin": 0.03, "all methods but RPBE": {"on_each_member's_sign": {"agree": 1, "disagree": 0, "too_close_to_tell": 2}, "on_each_pair's_order": {"agree": 2, "disagree": 0, "too_close_to_tell": 1}}, "all methods": {"on_each_member's_sign": {"agree": 1, "disagree": 0, "too_close_to_tell": 2}, "on_each_pair's_order": {"agree": 2, "disagree": 0, "too_close_to_tell": 1}}, "rev-vdW-DF2 against r²SCAN+rVV10": {"on_each_member's_sign": {"agree": 1, "disagree": 0, "too_close_to_tell": 2}, "on_each_pair's_order": {"agree": 2, "disagree": 0, "too_close_to_tell": 1}, "mean_difference": -0.07, "mean_absolute_difference_as_percent_of_the_mean_size": 35.0, "mean_absolute_difference_in_changes_between_members_as_percent_of_their_mean_size": 21.4}, "HSE06-D3(BJ) against r²SCAN+rVV10": {"on_each_member's_sign": {"agree": 2, "disagree": 0}, "on_each_pair's_order": {"agree": 1, "disagree": 0}, "mean_difference": 0.195, "mean_absolute_difference_as_percent_of_the_mean_size": 70.9, "mean_absolute_difference_in_changes_between_members_as_percent_of_their_mean_size": 17.9}, "RPBE against r²SCAN+rVV10": {"on_each_member's_sign": {"agree": 2, "disagree": 0, "too_close_to_tell": 1}, "on_each_pair's_order": {"agree": 2, "disagree": 0, "too_close_to_tell": 1}, "mean_difference": 0.09, "mean_absolute_difference_as_percent_of_the_mean_size": 78.3, "mean_absolute_difference_in_changes_between_members_as_percent_of_their_mean_size": 97.6}}}, {"quantity": "the saddle's energy from the gas, in eV", "methods_and_checks": [{"for": ["bare 4H-SiC(11-20)", "bare GaP(110)", "bare InP(110)", "bare Si(111), with adatoms and rest atoms (2×2)", "bare zinc-blende ZnS(110)"], "about": "Plane-wave PAW DFT on slabs in the DFT code, with no zero-point terms. A learned potential proposed the structures, r²SCAN+rVV10 converged them, and any other method is a single point on those. This sort of step hasn't been checked against measurements. Where 17 saddles from the same search were set against experiments, mostly for small molecules on silicon and metals, r²SCAN+rVV10's energy from the gas was off by 0.38 eV on average (70% of their mean size), and too low in 16. RPBE has no dispersion term, so can put a state that dispersion binds, as it does a large adsorbed molecule, far too high. The methods' agreement is therefore also counted without it."}, {"for": ["bare Ag(111)", "bare Al(111)", "bare C54-TiSi₂(001)", "bare CoSi₂(111), ending in a Si–Co–Si trilayer", "bare Cu(100)", "bare Cu(110)", "bare Cu(111)", "bare Ir(111)", "bare IrO₂(110)", "bare Mo(110)", "bare Nb(110)", "bare NiAl(110)", "bare NiSi(010), in the setting Pnma, whose b is the shortest axis", "bare Pt(111)", "bare Re(0001)", "bare Rh(111)", "bare Ru(0001)", "bare Ru(10-10)", "bare RuAl(110)", "bare Ta(110)", "bare TaC(100)", "bare TiC(100)", "bare TiN(100)", "bare TiN(111), ending in Ti", "bare W(110)", "bare WC(0001), ending in W", "bare ZrN(100)", "bare cubic TaN(100), distorted", "bare tetragonal W₂N(001), of the β-Mo₂N type", "bare β-Mo₂N(001)", "bare θ-TaN(0001), ending in Ta"], "about": "Plane-wave PAW DFT on slabs in the DFT code, with no zero-point terms. A learned potential proposed the structures, r²SCAN+rVV10 converged them, and any other method is a single point on those. This sort of step hasn't been checked against measurements. Where 17 saddles from the same search were set against experiments, mostly for small molecules on silicon and metals, r²SCAN+rVV10's energy from the gas was off by 0.38 eV on average (70% of their mean size), and too low in 16. In a related check of 14 measured bonds of H, O, Cl and I atoms to metals, r²SCAN+rVV10 overbound by a mean 12% (28% in the four with a halogen), where RPBE erred by 5%. RPBE has no dispersion term, so can put a state that dispersion binds, as it does a large adsorbed molecule, far too high. The methods' agreement is therefore also counted without it."}, {"for": ["bare Co(0001)", "bare Ni(100)", "bare Ni(111)", "bare Pd(111)", "bare RuO₂(110)", "bare Ti(0001)"], "about": "Plane-wave PAW DFT on slabs in the DFT code, with no zero-point terms. A learned potential proposed the structures, r²SCAN+rVV10 converged them, and any other method is a single point on those. This sort of step hasn't been checked against measurements. Where 17 saddles from the same search were set against experiments, mostly for small molecules on silicon and metals, r²SCAN+rVV10's energy from the gas was off by 0.38 eV on average (70% of their mean size), and too low in 16. In a related check of 14 measured bonds of H, O, Cl and I atoms to metals, r²SCAN+rVV10 overbound by a mean 12% (28% in the four with a halogen), where RPBE erred by 5%. The methods' agreement is therefore also counted without them."}], "members": [{"member": "bare 4H-SiC(11-20)", "note": "A path with no barrier was found."}, {"member": "bare Ag(111)", "note": "A path with no barrier was found."}, {"member": "bare Al(111)", "note": "A path with no barrier was found."}, {"member": "bare C54-TiSi₂(001)", "note": "A path with no barrier was found."}, {"member": "bare Co(0001)", "note": "A path with no barrier was found."}, {"member": "bare CoSi₂(111), ending in a Si–Co–Si trilayer", "note": "A path with no barrier was found."}, {"member": "bare Cu(100)", "note": "A path with no barrier was found."}, {"member": "bare Cu(110)", "note": "A path with no barrier was found."}, {"member": "bare Cu(111)", "note": "A path with no barrier was found."}, {"member": "bare GaP(110)", "note": "A path with no barrier was found."}, {"member": "bare InP(110)", "note": "Its path leads to 2 F (each on 1 In) + Xe (near the surface, with no covalent bond to it), in a form 1.28 eV above the lowest product found in r²SCAN+rVV10. The barrier to that one wasn't calculated.", "r²SCAN+rVV10": -0.62, "HSE06-D3(BJ)": -0.33, "rev-vdW-DF2": -0.59, "RPBE": -0.17}, {"member": "bare Ir(111)", "note": "A path with no barrier was found."}, {"member": "bare IrO₂(110)", "note": "A path with no barrier was found."}, {"member": "bare Mo(110)", "note": "A path with no barrier was found."}, {"member": "bare Nb(110)", "note": "A path with no barrier was found."}, {"member": "bare Ni(100)", "note": "A path with no barrier was found."}, {"member": "bare Ni(111)", "note": "A path with no barrier was found."}, {"member": "bare NiAl(110)", "note": "A path with no barrier was found."}, {"member": "bare NiSi(010), in the setting Pnma, whose b is the shortest axis", "note": "A path with no barrier was found."}, {"member": "bare Pd(111)", "note": "A path with no barrier was found."}, {"member": "bare Pt(111)", "note": "Its own record lists a doubt.", "r²SCAN+rVV10": -0.45, "rev-vdW-DF2": -0.3, "RPBE": 0.36}, {"member": "bare Re(0001)", "note": "A path with no barrier was found."}, {"member": "bare Rh(111)", "note": "A path with no barrier was found."}, {"member": "bare Ru(0001)", "note": "A path with no barrier was found."}, {"member": "bare Ru(10-10)", "note": "A path with no barrier was found."}, {"member": "bare RuAl(110)", "note": "A path with no barrier was found."}, {"member": "bare RuO₂(110)", "note": "A path with no barrier was found."}, {"member": "bare Si(111), with adatoms and rest atoms (2×2)", "note": "A path with no barrier was found."}, {"member": "bare Ta(110)", "note": "A path with no barrier was found."}, {"member": "bare TaC(100)", "note": "A path with no barrier was found."}, {"member": "bare Ti(0001)", "note": "A path with no barrier was found."}, {"member": "bare TiC(100)", "note": "A path with no barrier was found."}, {"member": "bare TiN(100)", "note": "A path with no barrier was found."}, {"member": "bare TiN(111), ending in Ti", "note": "A path with no barrier was found."}, {"member": "bare W(110)", "note": "A path with no barrier was found."}, {"member": "bare WC(0001), ending in W", "note": "A path with no barrier was found."}, {"member": "bare ZrN(100)", "note": "A path with no barrier was found."}, {"member": "bare cubic TaN(100), distorted", "note": "A path with no barrier was found."}, {"member": "bare tetragonal W₂N(001), of the β-Mo₂N type", "note": "A path with no barrier was found."}, {"member": "bare zinc-blende ZnS(110)", "r²SCAN+rVV10": -0.19, "HSE06-D3(BJ)": 0.0, "rev-vdW-DF2": -0.16, "RPBE": 0.49}, {"member": "bare β-Mo₂N(001)", "note": "A path with no barrier was found."}, {"member": "bare θ-TaN(0001), ending in Ta", "note": "A path with no barrier was found."}], "agreement": {"margin": 0.03, "all methods but RPBE": {"on_each_member's_sign": {"agree": 2, "disagree": 0, "too_close_to_tell": 1}, "on_each_pair's_order": {"agree": 3, "disagree": 0}}, "all methods": {"on_each_member's_sign": {"agree": 1, "disagree": 2}, "on_each_pair's_order": {"agree": 3, "disagree": 0}}, "rev-vdW-DF2 against r²SCAN+rVV10": {"on_each_member's_sign": {"agree": 3, "disagree": 0}, "on_each_pair's_order": {"agree": 3, "disagree": 0}, "mean_difference": 0.07, "mean_absolute_difference_as_percent_of_the_mean_size": 16.7, "mean_absolute_difference_in_changes_between_members_as_percent_of_their_mean_size": 27.9}, "HSE06-D3(BJ) against r²SCAN+rVV10": {"on_each_member's_sign": {"agree": 1, "disagree": 0, "too_close_to_tell": 1}, "on_each_pair's_order": {"agree": 1, "disagree": 0}, "mean_difference": 0.24, "mean_absolute_difference_as_percent_of_the_mean_size": 59.3, "mean_absolute_difference_in_changes_between_members_as_percent_of_their_mean_size": 23.3}, "RPBE against r²SCAN+rVV10": {"on_each_member's_sign": {"agree": 1, "disagree": 2}, "on_each_pair's_order": {"agree": 3, "disagree": 0}, "mean_difference": 0.647, "mean_absolute_difference_as_percent_of_the_mean_size": 154.0, "mean_absolute_difference_in_changes_between_members_as_percent_of_their_mean_size": 83.7}}}, {"quantity": "the reaction energy, in eV"}, {"quantity": "the adsorption energy, in eV", "methods_and_checks": [{"for": ["bare GaP(110)", "bare InP(110)", "bare zinc-blende ZnS(110)"], "about": "Plane-wave PAW DFT on slabs in the DFT code, with no zero-point terms. A learned potential proposed the structures, r²SCAN+rVV10 converged them, and any other method is a single point on those. This sort of step hasn't been checked against measurements. Where 17 saddles from the same search were set against experiments, mostly for small molecules on silicon and metals, r²SCAN+rVV10's energy from the gas was off by 0.38 eV on average (70% of their mean size), and too low in 16. RPBE has no dispersion term, so can put a state that dispersion binds, as it does a large adsorbed molecule, far too high. The methods' agreement is therefore also counted without it."}, {"for": ["bare Pt(111)"], "about": "Plane-wave PAW DFT on slabs in the DFT code, with no zero-point terms. A learned potential proposed the structures, r²SCAN+rVV10 converged them, and any other method is a single point on those. This sort of step hasn't been checked against measurements. Where 17 saddles from the same search were set against experiments, mostly for small molecules on silicon and metals, r²SCAN+rVV10's energy from the gas was off by 0.38 eV on average (70% of their mean size), and too low in 16. In a related check of 14 measured bonds of H, O, Cl and I atoms to metals, r²SCAN+rVV10 overbound by a mean 12% (28% in the four with a halogen), where RPBE erred by 5%. RPBE has no dispersion term, so can put a state that dispersion binds, as it does a large adsorbed molecule, far too high. The methods' agreement is therefore also counted without it."}], "members": [{"member": "bare GaP(110)", "r²SCAN+rVV10": -0.73, "HSE06-D3(BJ)": -0.6, "rev-vdW-DF2": -0.62, "RPBE": -0.15}, {"member": "bare InP(110)", "r²SCAN+rVV10": -0.71, "HSE06-D3(BJ)": -0.64, "rev-vdW-DF2": -0.59, "RPBE": -0.15}, {"member": "bare Pt(111)", "note": "Its own record lists a doubt.", "r²SCAN+rVV10": -0.5, "rev-vdW-DF2": -0.34, "RPBE": 0.24}, {"member": "bare zinc-blende ZnS(110)", "r²SCAN+rVV10": -0.66, "HSE06-D3(BJ)": -0.63, "rev-vdW-DF2": -0.52, "RPBE": -0.04}], "agreement": {"margin": 0.03, "all methods but RPBE": {"on_each_member's_sign": {"agree": 4, "disagree": 0}, "on_each_pair's_order": {"agree": 3, "disagree": 0, "too_close_to_tell": 3}}, "all methods": {"on_each_member's_sign": {"agree": 3, "disagree": 1}, "on_each_pair's_order": {"agree": 3, "disagree": 0, "too_close_to_tell": 3}}, "rev-vdW-DF2 against r²SCAN+rVV10": {"on_each_member's_sign": {"agree": 4, "disagree": 0}, "on_each_pair's_order": {"agree": 5, "disagree": 0, "too_close_to_tell": 1}, "mean_difference": 0.133, "mean_absolute_difference_as_percent_of_the_mean_size": 20.4, "mean_absolute_difference_in_changes_between_members_as_percent_of_their_mean_size": 23.0}, "HSE06-D3(BJ) against r²SCAN+rVV10": {"on_each_member's_sign": {"agree": 3, "disagree": 0}, "on_each_pair's_order": {"agree": 0, "disagree": 0, "too_close_to_tell": 3}, "mean_difference": 0.0767, "mean_absolute_difference_as_percent_of_the_mean_size": 11.0, "mean_absolute_difference_in_changes_between_members_as_percent_of_their_mean_size": 142.9}, "RPBE against r²SCAN+rVV10": {"on_each_member's_sign": {"agree": 3, "disagree": 1}, "on_each_pair's_order": {"agree": 5, "disagree": 0, "too_close_to_tell": 1}, "mean_difference": 0.625, "mean_absolute_difference_as_percent_of_the_mean_size": 96.2, "mean_absolute_difference_in_changes_between_members_as_percent_of_their_mean_size": 78.4}}}]}